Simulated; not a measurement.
{"step": "SiHBr* → SiBr* + H*", "face": "ZrSi₂(021)", "about": "Part of a network of reactions for the thermal atomic layer deposition of ZrSi2 on itself. The slab was cut from the crystal at rev-vdW-DF2's lattice (a = 3.698, b = 14.789, c = 3.674 Å), and is 8.9 Å thick, with its lowest 56% of atoms held and Si outermost. In rev-vdW-DF2 it had the lowest surface energy, by only 2.8%, of 36 endings of 9 low-index faces that aren't polar, each in its smallest cell, at chemical potentials midway between those of the film's equilibria with its two neighbouring solids. In rev-vdW-DF2's tests of this slab with Cl, CO and an adatom, a finer k-mesh than the energies' moved an energy of adsorption by up to 0.02 eV (1.3%), a wider cell (where the site was the same) by 0.03 eV (2.3%), and more held layers by 0.10 eV (7.1%), where the percentages are of those energies' mean size. By rev-vdW-DF2's static energies this ending would take up more Si even at the film's Si-poor limit, so a lone fragment here binds to a face that would probably be partly covered.", "method": "Plane-wave PAW DFT in our DFT code. rev-vdW-DF2 made the structures and vibrations, from starts that learned potentials proposed, and r²SCAN+rVV10, optB88-vdW and RPBE are single points on those structures. optB88-vdW is close kin to rev-vdW-DF2, so their agreement shows little, and RPBE has no dispersion, so it binds large fragments too weakly. A star marks what is adsorbed. Each fragment is alone in its cell on a clean face, where a film that grows is crowded and rough. Energies are electronic, with no zero-point energy unless they say so. The slab is Zr18Si36, with its lowest 30 atoms held, in a cell of 0.92 nm² by 25 Å, with a dipole correction. Its k-mesh is 2×2 shifted for structures and 3×3 for energies, which are extrapolated from a Gaussian smearing of 0.2 eV. Each energy had a search for lower electronic states. rev-vdW-DF2's also tested for a magnet, and the other methods have spin only where it found one. Wavenumbers are with the slab held still, so by the reduced mass the stretch of a bond to one of its atoms is too low, by up to about half where that atom is much the lighter. Reactants and products are each at their lowest found, and apart, from runs that aren't among those timed here. Atoms count as bonded within 1.22 times the sum of their covalent radii plus 0.1 Å, and hollows of different stacking aren't told apart.", "search": "The learned potential PET-MAD began 18 scans and 40 guesses with the bonds half made, and refined the lowest, which it also tried at 24 other places. Another learned potential climbed from 32 copies of the lowest tops. DFT tried 3 of the lowest paths, and a lower one may exist. Moves between sites and conformers are taken to be faster than the step. One calculator jumped between all these structures, which is the likely cause of any warning on its trajectory's energy.", "known_errors": ["Against 15 barriers of small molecules on Ru, Rh, Ir and NiAl, derived from measurements (three are those of functionals that match molecular beams, one of them RPBE), the mean absolute error was 0.41 eV (46% of the mean size) in rev-vdW-DF2, 0.50 (55%) in r²SCAN+rVV10, 0.35 (39%) in optB88-vdW and 0.16 (18%) in RPBE. On average rev-vdW-DF2 put the 7 from the gas 0.56 eV (77%) too low, the 5 splittings on the surface 0.29 eV (31%) too low and the 3 recombinations 0.28 eV (22%) too high. In rev-vdW-DF2, 29 differences between them of over 0.2 eV (0.87 on average) were 58% off, and 86% had the right sign. So rev-vdW-DF2 missed our pass mark (0.2 eV and 25%, with differences under 50% off and 85% right in sign). RPBE met it. Trends between faces are barely tested. No measured case had a halogen, a precursor or a large ligand, or was on Mo or a silicide.", "A random 162 steps were searched again on PET-MAD alone, about three times as hard and from another seed. In rev-vdW-DF2 its top was over 0.1 eV lower (about 14% of a typical barrier) in 24, and that much higher in 11. Only 10 of the lower ones were converged saddles that lead to the products, and those were at most 0.5 eV lower.", "As a test of the program alone, VASP made r²SCAN+rVV10 single points on the same structures for 1099 steps of smaller fragments without spin. Its barriers differed from our DFT code's by a mean 0.004 eV (0.6% of their mean size), and by at most 0.03."], "outcome": "The top is a saddle that was converged on DFT's forces, with a negative curvature along its mode. DFT relaxations from its two sides gave the structures before and after it. Those could stop at 0.05 eV/Å, so either may be a shelf and no true minimum.", "top_above_the_reactants_eV": {"rev-vdW-DF2": 0.27, "r²SCAN+rVV10": 0.3, "optB88-vdW": 0.35, "RPBE": 0.29, "range": "0.08 eV, 26% of their mean size (0.08 eV without RPBE)"}, "reaction_energy_eV": {"rev-vdW-DF2": -0.63, "r²SCAN+rVV10": -0.66, "optB88-vdW": -0.54, "RPBE": -0.64, "range": "0.12 eV, 19% of their mean size (0.12 eV without RPBE)", "signs": "agree"}, "rates": {"about": "By transition-state theory, at kT/h over the highest in free energy of the top and the two sides, with no tunnelling, diffusion or count of equivalent paths. Where two fragments meet, a constant is per site, and is to be multiplied by both coverages. The adsorbate's atoms vibrate harmonically on a rigid slab, with imaginary modes and those under 50 cm⁻¹ raised to that, which understates the entropy of what is loosely bound.", "°C": [200, 300, 400], "forward": {"rev-vdW-DF2_zero_point_change_to_the_top_eV": -0.08, "rev-vdW-DF2_prefactor_over_the_top_at_300_°C_per_s": "5.7e+12", "log10_rate_constant_per_s": {"rev-vdW-DF2": [10.6, 11.0, 11.3], "r²SCAN+rVV10": [10.4, 10.8, 11.1], "optB88-vdW": [9.9, 10.4, 10.8], "RPBE": [10.5, 10.9, 11.2], "range": [0.7, 0.6, 0.5], "range_without_RPBE": [0.7, 0.6, 0.5]}}, "backward": {"rev-vdW-DF2_zero_point_change_to_the_top_eV": -0.06, "rev-vdW-DF2_prefactor_over_the_top_at_300_°C_per_s": "7.4e+12", "log10_rate_constant_per_s": {"rev-vdW-DF2": [3.8, 5.4, 6.5], "r²SCAN+rVV10": [3.2, 4.9, 6.1], "optB88-vdW": [4.0, 5.6, 6.7], "RPBE": [3.5, 5.2, 6.4], "range": [0.8, 0.7, 0.6], "range_without_RPBE": [0.8, 0.7, 0.6]}}}, "in_rev-vdW-DF2": {"apart": {"SiHBr*": "Si to 2 Si and 1 Zr", "H*": "H to 1 Si and 1 Zr", "SiBr*": "Si to 3 Si and 2 Zr"}, "along_the_path": {"before": {"eV_against_the_top_on_the_structures_mesh": -0.27, "parting_Si1–H2_Å": 1.6, "bonded": "Si to 2 Si and 2 Zr; H to 1 Zr"}, "top": {"eV_against_the_top_on_the_structures_mesh": 0.0, "parting_Si1–H2_Å": 2.04, "bonded": "Si to 2 Si and 2 Zr; H to 1 Zr"}, "after": {"eV_against_the_top_on_the_structures_mesh": -0.15, "parting_Si1–H2_Å": 2.91, "bonded": "Si to 2 Si and 2 Zr; H to 1 Si and 1 Zr"}}, "at_the_top": {"bonds_to_the_slab_Å": {"Si1–Si(s)": [2.27, 2.34], "Si1–Zr(s)": [2.76, 3.09], "H2–Zr(s)": [2.02]}, "own_bonds_Å": {"Si1–Br3": 2.24}, "bader_charge_e": -0.59, "bader_charges_e": {"Si1": 0.39, "H2": -0.37, "Br3": -0.62}, "work_function_eV": {"clean": 4.95, "with_it": 4.98}, "d_band_centre_of_the_bonded_atoms_when_clean_eV": 1.29, "largest_move_of_a_slab_atom_Å": 0.17, "wavenumbers_cm-1": "751i 34 43 125 164 331 460 634 1247", "structure_Å": "Si1 0.00 0.00 0.90; H2 -1.55 -1.24 0.45; Br3 -0.25 -0.09 3.12; Zr(s) -0.59 -1.56 -1.30; Zr(s) 1.52 1.57 -1.29; Si(s) -1.24 1.31 -0.49; Si(s) 1.97 -0.97 0.10"}}, "run_times": ["a search for a fragment's poses with the learned potential PET-MAD (57 atoms): 104 s on 16 vCPUs (AMD EPYC).", "a search for a step's saddles with the learned potential PET-MAD (57 atoms): 323 s on 16 vCPUs (AMD EPYC).", "rev-vdW-DF2 search for a saddle and its ends in our DFT code, with the learned potential PET-MAD choosing the steps (57 atoms): 291 s on 16 vCPUs (AMD EPYC).", "rev-vdW-DF2 relaxation of a slab in our DFT code (54 atoms): 18 s on 16 vCPUs (AMD EPYC).", "rev-vdW-DF2 single point on a slab in our DFT code, with a search for lower electronic states, 3 runs (54 to 57 atoms): 11 to 273 s each on 16 vCPUs (AMD EPYC, Intel Xeon).", "r²SCAN+rVV10 single point on a slab in our DFT code, with a search for lower electronic states, 2 runs (54 to 57 atoms): 46 to 105 s each on 16 vCPUs (AMD EPYC, Intel Xeon).", "optB88-vdW single point on a slab in our DFT code, with a search for lower electronic states, 2 runs (54 to 57 atoms): 21 to 50 s each on 16 vCPUs (AMD EPYC, Intel Xeon).", "RPBE single point on a slab in our DFT code, with a search for lower electronic states, 2 runs (54 to 57 atoms): 16 to 72 s each on 16 vCPUs (AMD EPYC, Intel Xeon).", "searches for saddles and their ends with a learned potential, and not DFT (57 atoms): 15 s on one shared H100.", "rev-vdW-DF2 force constants of an adsorbate by finite differences in our DFT code (57 atoms): 136 s on 16 vCPUs (AMD EPYC)."]}